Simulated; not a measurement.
{"material": "R-3m Sb(0001) on Cmcm Nb₂B₃(010)", "family": "joints between two conductors", "design": {"substrate": "Nb2B3", "film": "Sb", "fit": 1}, "method": "One abrupt interface between two stoichiometric slabs in vacuum, at 0 K, with the film strained to the substrate. Indices are on the axes of each space group's standard setting. Each crystal was relaxed beforehand in r²SCAN+rVV10 in VASP. The learned potential PET-MAD ranked its faces and endings, and with D3 chose the arrangement, and but for magnetic metals and some other magnets set the film's thinning and inner displacements and each slab's far face, which DFT holds as they are. r²SCAN+rVV10 in our DFT code (PAW, 480 eV, dipole correction) relaxed up to 6 Å on each side of the interface, and the same atoms of each slab alone, for up to three pairs of endings. The values are those of the pair with the highest work of separation less the cost of its two cuts, which is the potential's less what the bare slabs gain in DFT.", "check_against_measurements": {"summary": "The works were compared with published values for 30 pairs. The 6 pairs of solid elements, whose values rest on estimated surface energies, were 0.27 J/m² off (root mean square), but the 24 of a metal on a carbide, nitride or boride, mostly measured as liquid drops and then raised by 28% (the median by which the solid metals' calculated surface energies exceed their liquids' measured surface tensions), were 1.3 J/m² too high on average, and their differences hardly beat predicting none (1.15 against 1.26 J/m²). The work functions of 41 faces, nearly all of elements, were 0.31 eV off, and 0.11 eV too low on average. Works between other compounds, and the distance, are unchecked. About a fifth of the library was added after this comparison: most of its magnets, ordered alloys and semimetals, every crystal of over 24 atoms, and those with Pr, Nd or a noble gas.", "properties": {"work of separation": {"bar": "missed, with an error in a change of 1.18 J/m², against a bar of 0.45 and 1.44 for predicting no change", "least_change_taken_as_resolved": "1.45 J/m²"}, "contact potential": {"bar": "missed, with an error in a change of 0.41 eV, against a bar of 0.30 and 0.82 for predicting no change", "least_change_taken_as_resolved": "0.45 eV"}}}, "warnings": ["Nothing tests how far the two crystals would react in time, or whether this interface could be grown. Other faces, endings or oxygen contents can give very different values."], "caution": "Some of these results are doubtful; see the notes after them.", "substrate": {"formula": "Nb2B3", "space_group": "Cmcm", "lattice_lengths_A": [3.302, 19.476, 3.123], "face": "(010)", "cells_in_the_ending": 1, "outer_planes_before_relaxing": "Nb, B at 0.7 Å, B at 1.7 Å, Nb at 2.6 Å", "on_the_relaxed_bare_face": "each element's outermost atom lies at a depth of 0.0 Å for Nb and 0.7 Å for B", "bare_work_function_eV": 4.18}, "film": {"formula": "Sb", "space_group": "R-3m", "lattice_lengths_A": [4.33, 4.33, 11.337], "face": "(0001)", "cells_in_the_ending": 1, "outer_planes_before_relaxing": "Sb, Sb at 1.5 Å", "note": "The lattice lengths are the unstrained crystal's, and the bare levels the strained film's.", "bare_work_function_eV": 4.3}, "fit": "7 cells of Sb(0001) on 11 of Nb₂B₃(010), with [10-10] along [201], in 113.4 Å² and 276 atoms; the film is strained by +2.5% and −2.6% in the plane and +0.1% along its normal", "values": {"work_of_separation_J_per_m2": 2.37, "shortest_distance_across_A": 2.69, "contact_potential_eV": 0.12}, "standard_errors": {}, "definitions": {"work_of_separation_J_per_m2": "The energy to part the interface into two relaxed slabs, with the film still strained.", "shortest_distance_across_A": "The shortest distance between an atom of the substrate and one of the film.", "contact_potential_eV": "The film's work function less the substrate's, on the bare faces that join."}, "search": ["the learned potential PET-MAD, with D3's dispersion, relaxed 32 placings, and has a work of separation of 2.46 J/m² for this one", "Nb₂B₃ ends, before relaxing and in one cell of its face, in Nb, B at 0.7 Å, B at 1.7 Å, Nb at 2.6 Å", "Sb ends, before relaxing and in one cell of its face, in Sb, Sb at 1.5 Å"], "other_endings": [], "bonding": "shortest distance across 2.69 Å (Sb–B, the film's atom first); contacts within 1.17 times their covalent radii and 0.7 Å of both atoms' shortest: Sb–Nb 24.7 per nm² at 2.82–3.25 Å", "structure": {"cell_A": [[3.123, 6.603, 0.0], [-12.493, 9.905, 0.0], [0.0, 0.0, 46.08]], "symbols": "Nb B B Nb B B Nb B B Nb Nb B B Nb B B Nb B B Nb Nb B B Nb B B Nb B B Nb Nb B B Nb B B Nb B B Nb Nb B B Nb B B Nb B B Nb Nb B B Nb B B Nb B B Nb Nb B B Nb B B Nb B B Nb Nb B B Nb B B Nb B B Nb Nb B B Nb B B Nb B B Nb Nb B B Nb B B Nb B B Nb Nb B B Nb B B Nb B B Nb Nb B B Nb B B Nb B B Nb Nb B B Nb B B Nb B B Nb Nb B B Nb B B Nb B B Nb Nb B B Nb B B Nb B B Nb Nb B B Nb B B Nb B B Nb Nb B B Nb B B Nb B B Nb Nb B B Nb B B Nb B B Nb Nb B B Nb B B Nb B B Nb Nb B B Nb B B Nb B B Nb Nb B B Nb B B Nb B B Nb Nb B B Nb B B Nb B B Nb Sb Sb Sb Sb Sb Sb Sb Sb Sb Sb Sb Sb Sb Sb Sb Sb Sb Sb Sb Sb Sb Sb Sb Sb Sb Sb Sb Sb Sb Sb Sb Sb Sb Sb Sb Sb Sb Sb Sb Sb Sb Sb Sb Sb Sb Sb Sb Sb Sb Sb Sb Sb Sb Sb Sb Sb", "substrate_atoms": 220, "positions_from_the_learned_potential_A": [[-8.59, 11.55, 6.64], [-7.03, 13.2, 7.34], [-8.59, 13.2, 8.28], [-7.03, 11.55, 9.2], [-8.59, 13.2, 10.08], [-7.03, 13.21, 10.98], [-8.59, 11.56, 11.85], [-7.03, 13.21, 12.76], [-8.59, 13.21, 13.73], [-7.03, 11.56, 14.46], [-8.59, 13.21, 16.31], [-7.03, 11.56, 17.03], [-8.59, 11.56, 18.0], [-7.03, 13.21, 18.91], [-8.59, 11.55, 19.78], [-7.03, 11.55, 20.67], [-8.59, 9.9, 21.57], [-7.03, 11.54, 22.47], [-8.59, 11.56, 23.39], [-7.01, 9.91, 24.2], [-8.59, 14.86, 6.64], [-10.15, 9.9, 7.34], [-11.71, 9.9, 8.28], [-10.15, 8.25, 9.2], [-11.71, 9.9, 10.08], [-10.15, 9.9, 10.98], [-8.59, 14.86, 11.85], [-10.15, 9.91, 12.76], [-11.71, 9.91, 13.73], [-10.15, 8.25, 14.46], [-11.71, 9.91, 16.31], [-10.15, 8.25, 17.03], [-8.59, 14.86, 18.0], [-10.15, 9.91, 18.91], [-8.59, 14.86, 19.78], [-10.15, 8.26, 20.67], [-8.59, 13.21, 21.57], [-10.15, 8.26, 22.47], [-8.59, 14.87, 23.35], [-7.04, 13.21, 24.11], [-5.46, 8.25, 6.64], [-3.9, 9.9, 7.34], [-5.47, 9.9, 8.28], [-3.9, 8.25, 9.2], [-5.47, 9.9, 10.08], [-3.9, 9.9, 10.98], [-5.47, 8.25, 11.85], [-3.9, 9.91, 12.76], [-5.47, 9.91, 13.73], [-3.9, 8.25, 14.46], [-5.47, 9.91, 16.31], [-3.9, 8.25, 17.03], [-5.47, 8.25, 18.0], [-3.9, 9.91, 18.91], [-5.46, 8.26, 19.78], [-3.9, 8.26, 20.68], [-5.46, 6.61, 21.57], [-3.9, 8.27, 22.5], [-5.46, 8.27, 23.34], [-3.86, 6.6, 24.17], [-5.46, 11.55, 6.64], [-7.03, 6.6, 7.34], [-5.47, 13.2, 8.28], [-3.9, 11.55, 9.2], [-5.47, 13.2, 10.08], [-7.03, 6.6, 10.98], [-5.47, 11.56, 11.85], [-7.03, 6.6, 12.76], [-5.47, 13.21, 13.73], [-3.9, 11.56, 14.46], [-5.47, 13.21, 16.31], [-3.9, 11.56, 17.03], [-5.47, 11.56, 18.0], [-7.03, 6.6, 18.91], [-5.47, 11.55, 19.78], [-3.9, 11.56, 20.67], [-5.46, 9.91, 21.57], [-3.9, 11.55, 22.48], [-5.46, 11.55, 23.33], [-3.9, 9.93, 24.22], [-8.59, 8.25, 6.64], [-7.03, 9.9, 7.34], [-8.59, 9.9, 8.28], [-7.03, 8.25, 9.2], [-8.59, 9.9, 10.08], [-7.03, 9.9, 10.98], [-8.59, 8.25, 11.85], [-7.03, 9.91, 12.76], [-8.59, 9.91, 13.73], [-7.03, 8.25, 14.46], [-8.59, 9.91, 16.31], [-7.03, 8.25, 17.03], [-8.59, 8.25, 18.0], [-7.03, 9.91, 18.91], [-8.59, 8.26, 19.78], [-7.03, 8.26, 20.67], [-5.46, 13.2, 21.56], [-7.02, 8.27, 22.48], [-8.58, 8.24, 23.38], [-7.02, 6.61, 24.13], [-2.34, 4.95, 6.64], [-0.78, 6.6, 7.34], [-2.34, 6.6, 8.28], [-0.78, 4.95, 9.2], [-2.34, 6.6, 10.08], [-0.78, 6.6, 10.98], [-2.34, 4.95, 11.85], [-0.78, 6.6, 12.76], [-2.34, 6.6, 13.73], [-0.78, 4.95, 14.46], [-2.34, 6.6, 16.31], [-0.78, 4.95, 17.03], [-2.34, 4.95, 18.0], [-0.78, 6.6, 18.91], [-2.34, 4.95, 19.79], [-0.78, 4.95, 20.68], [-2.34, 3.29, 21.58], [-0.78, 4.95, 22.49], [-2.34, 4.93, 23.37], [-0.76, 3.3, 24.18], [-2.34, 8.25, 6.64], [-3.9, 3.3, 7.34], [-2.34, 9.9, 8.28], [-0.78, 8.25, 9.2], [-2.34, 9.9, 10.08], [-3.9, 3.3, 10.98], [-2.34, 8.25, 11.85], [-3.9, 3.3, 12.76], [-2.34, 9.91, 13.73], [-0.78, 8.25, 14.46], [-2.34, 9.91, 16.31], [-0.78, 8.25, 17.03], [-2.34, 8.25, 18.0], [-3.9, 3.3, 18.91], [-2.34, 8.26, 19.79], [-0.78, 8.26, 20.68], [-2.34, 6.6, 21.58], [-0.78, 8.26, 22.5], [-2.34, 8.26, 23.4], [-0.79, 6.6, 24.18], [-5.46, 4.95, 6.64], [-3.9, 6.6, 7.34], [-5.47, 6.6, 8.28], [-3.9, 4.95, 9.2], [-5.47, 6.6, 10.08], [-3.9, 6.6, 10.98], [-5.47, 4.95, 11.85], [-3.9, 6.6, 12.76], [-5.47, 6.6, 13.73], [-3.9, 4.95, 14.46], [-5.47, 6.6, 16.31], [-3.9, 4.95, 17.03], [-5.47, 4.95, 18.0], [-3.9, 6.6, 18.91], [-5.46, 4.95, 19.78], [-3.9, 4.95, 20.68], [-2.34, 9.91, 21.58], [-3.9, 4.96, 22.48], [-5.46, 4.98, 23.39], [-3.93, 3.33, 24.17], [-11.71, 11.55, 6.64], [-10.15, 13.2, 7.34], [0.78, 3.3, 8.28], [-10.15, 11.55, 9.2], [0.78, 3.3, 10.08], [-10.15, 13.21, 10.98], [-11.71, 11.56, 11.85], [-10.15, 13.21, 12.76], [0.78, 3.3, 13.73], [-10.15, 11.56, 14.46], [0.78, 3.3, 16.31], [-10.15, 11.56, 17.03], [-11.71, 11.56, 18.0], [-10.15, 13.21, 18.91], [0.78, 1.65, 19.79], [-10.15, 11.55, 20.68], [-11.72, 9.91, 21.58], [-10.16, 11.55, 22.49], [0.77, 1.65, 23.37], [-10.15, 9.88, 24.18], [0.78, 4.95, 6.64], [2.34, 6.6, 7.34], [0.78, 6.6, 8.28], [-10.15, 14.86, 9.2], [0.78, 6.6, 10.08], [2.34, 6.6, 10.98], [0.78, 4.95, 11.85], [2.34, 6.6, 12.76], [0.78, 6.6, 13.73], [2.34, 4.95, 14.46], [0.78, 6.6, 16.31], [-10.15, 14.86, 17.03], [0.78, 4.95, 18.0], [2.34, 6.6, 18.91], [0.78, 4.95, 19.78], [2.34, 4.96, 20.68], [0.78, 3.3, 21.58], [2.34, 4.96, 22.5], [0.78, 4.95, 23.35], [-10.14, 13.2, 24.16], [0.78, 8.25, 6.64], [-0.78, 3.3, 7.34], [-2.34, 3.3, 8.28], [-0.78, 1.65, 9.2], [-2.34, 3.3, 10.08], [-0.78, 3.3, 10.98], [0.78, 8.25, 11.85], [-0.78, 3.3, 12.76], [-2.34, 3.3, 13.73], [-0.78, 1.65, 14.46], [-2.34, 3.3, 16.31], [-0.78, 1.65, 17.03], [0.78, 8.25, 18.0], [-0.78, 3.3, 18.91], [0.78, 8.25, 19.79], [-0.78, 1.65, 20.68], [0.78, 6.6, 21.59], [-0.78, 1.64, 22.51], [0.78, 8.25, 23.36], [2.34, 6.58, 24.23], [-9.43, 16.32, 39.44], [-1.56, 1.82, 37.94], [-11.56, 11.82, 35.6], [-0.58, 3.92, 34.11], [-1.61, 1.74, 31.85], [-11.5, 11.75, 30.32], [-11.48, 11.53, 26.12], [0.67, 8.4, 26.01], [-0.51, 4.06, 39.44], [-2.01, 6.07, 37.94], [0.48, 6.16, 35.6], [-1.02, 8.17, 34.11], [-2.05, 5.99, 31.85], [0.45, 6.11, 30.37], [0.67, 4.92, 26.14], [-2.35, 5.88, 26.57], [-4.52, 5.94, 39.44], [-6.03, 7.96, 37.94], [-3.53, 8.04, 35.6], [-5.04, 10.05, 34.11], [-6.07, 7.87, 31.85], [-3.56, 8.03, 30.33], [-4.76, 5.77, 28.27], [-5.47, 8.08, 26.01], [-0.95, 8.3, 39.44], [-2.46, 10.31, 37.94], [-3.08, 3.8, 35.6], [-4.59, 5.81, 34.11], [-2.5, 10.23, 31.85], [-3.2, 3.82, 30.28], [-1.25, 7.97, 28.28], [-2.39, 10.07, 26.71], [-8.54, 7.83, 39.44], [-10.04, 9.84, 37.94], [-7.55, 9.93, 35.6], [-9.05, 11.94, 34.11], [-10.08, 9.76, 31.85], [-7.62, 9.88, 30.15], [-8.64, 7.57, 28.34], [-8.59, 9.78, 26.54], [-4.97, 10.19, 39.44], [-6.47, 12.2, 37.94], [-7.1, 5.69, 35.6], [-8.61, 7.7, 34.11], [-6.51, 12.12, 31.85], [-3.97, 12.21, 30.29], [-5.05, 9.96, 28.36], [-5.5, 11.79, 26.01], [-8.98, 12.07, 39.44], [-10.49, 14.09, 37.94], [-7.99, 14.18, 35.6], [-9.5, 16.19, 34.11], [-10.53, 14.01, 31.85], [-7.89, 14.13, 30.28], [-9.04, 11.95, 28.3], [-8.47, 14.62, 26.1]], "relaxed_positions_A": [[-8.59, 11.55, 6.64], [-7.03, 13.2, 7.34], [-8.59, 13.2, 8.28], [-7.03, 11.55, 9.2], [-8.59, 13.2, 10.08], [-7.03, 13.21, 10.98], [-8.59, 11.56, 11.85], [-7.03, 13.21, 12.76], [-8.59, 13.21, 13.73], [-7.03, 11.56, 14.46], [-8.59, 13.21, 16.31], [-7.03, 11.56, 17.03], [-8.59, 11.56, 18.0], [-7.03, 13.21, 18.91], [-8.59, 11.55, 19.8], [-7.03, 11.56, 20.69], [-8.58, 9.9, 21.59], [-7.03, 11.56, 22.51], [-8.58, 11.56, 23.42], [-7.0, 9.91, 24.22], [-8.59, 14.86, 6.64], [-10.15, 9.9, 7.34], [-11.71, 9.9, 8.28], [-10.15, 8.25, 9.2], [-11.71, 9.9, 10.08], [-10.15, 9.9, 10.98], [-8.59, 14.86, 11.85], [-10.15, 9.91, 12.76], [-11.71, 9.91, 13.73], [-10.15, 8.25, 14.46], [-11.71, 9.91, 16.31], [-10.15, 8.25, 17.03], [-8.59, 14.86, 18.0], [-10.15, 9.91, 18.91], [-8.59, 14.86, 19.8], [-10.15, 8.26, 20.69], [-8.59, 13.22, 21.59], [-10.15, 8.26, 22.51], [-8.59, 14.89, 23.41], [-7.06, 13.21, 24.18], [-5.46, 8.25, 6.64], [-3.9, 9.9, 7.34], [-5.47, 9.9, 8.28], [-3.9, 8.25, 9.2], [-5.47, 9.9, 10.08], [-3.9, 9.9, 10.98], [-5.47, 8.25, 11.85], [-3.9, 9.91, 12.76], [-5.47, 9.91, 13.73], [-3.9, 8.25, 14.46], [-5.47, 9.91, 16.31], [-3.9, 8.25, 17.03], [-5.47, 8.25, 18.0], [-3.9, 9.91, 18.91], [-5.46, 8.25, 19.8], [-3.9, 8.25, 20.7], [-5.47, 6.61, 21.58], [-3.89, 8.26, 22.53], [-5.45, 8.27, 23.37], [-3.86, 6.6, 24.21], [-5.46, 11.55, 6.64], [-7.03, 6.6, 7.34], [-5.47, 13.2, 8.28], [-3.9, 11.55, 9.2], [-5.47, 13.2, 10.08], [-7.03, 6.6, 10.98], [-5.47, 11.56, 11.85], [-7.03, 6.6, 12.76], [-5.47, 13.21, 13.73], [-3.9, 11.56, 14.46], [-5.47, 13.21, 16.31], [-3.9, 11.56, 17.03], [-5.47, 11.56, 18.0], [-7.03, 6.6, 18.91], [-5.47, 11.56, 19.79], [-3.9, 11.55, 20.69], [-5.46, 9.91, 21.57], [-3.89, 11.56, 22.52], [-5.46, 11.55, 23.36], [-3.9, 9.92, 24.24], [-8.59, 8.25, 6.64], [-7.03, 9.9, 7.34], [-8.59, 9.9, 8.28], [-7.03, 8.25, 9.2], [-8.59, 9.9, 10.08], [-7.03, 9.9, 10.98], [-8.59, 8.25, 11.85], [-7.03, 9.91, 12.76], [-8.59, 9.91, 13.73], [-7.03, 8.25, 14.46], [-8.59, 9.91, 16.31], [-7.03, 8.25, 17.03], [-8.59, 8.25, 18.0], [-7.03, 9.91, 18.91], [-8.59, 8.26, 19.79], [-7.03, 8.26, 20.69], [-5.46, 13.21, 21.57], [-7.03, 8.26, 22.51], [-8.58, 8.23, 23.42], [-7.02, 6.6, 24.17], [-2.34, 4.95, 6.64], [-0.78, 6.6, 7.34], [-2.34, 6.6, 8.28], [-0.78, 4.95, 9.2], [-2.34, 6.6, 10.08], [-0.78, 6.6, 10.98], [-2.34, 4.95, 11.85], [-0.78, 6.6, 12.76], [-2.34, 6.6, 13.73], [-0.78, 4.95, 14.46], [-2.34, 6.6, 16.31], [-0.78, 4.95, 17.03], [-2.34, 4.95, 18.0], [-0.78, 6.6, 18.91], [-2.34, 4.95, 19.8], [-0.78, 4.95, 20.7], [-2.34, 3.29, 21.59], [-0.77, 4.95, 22.54], [-2.34, 4.92, 23.43], [-0.77, 3.31, 24.23], [-2.34, 8.25, 6.64], [-3.9, 3.3, 7.34], [-2.34, 9.9, 8.28], [-0.78, 8.25, 9.2], [-2.34, 9.9, 10.08], [-3.9, 3.3, 10.98], [-2.34, 8.25, 11.85], [-3.9, 3.3, 12.76], [-2.34, 9.91, 13.73], [-0.78, 8.25, 14.46], [-2.34, 9.91, 16.31], [-0.78, 8.25, 17.03], [-2.34, 8.25, 18.0], [-3.9, 3.3, 18.91], [-2.34, 8.25, 19.8], [-0.78, 8.26, 20.71], [-2.34, 6.6, 21.6], [-0.78, 8.26, 22.55], [-2.34, 8.26, 23.44], [-0.78, 6.6, 24.24], [-5.46, 4.95, 6.64], [-3.9, 6.6, 7.34], [-5.47, 6.6, 8.28], [-3.9, 4.95, 9.2], [-5.47, 6.6, 10.08], [-3.9, 6.6, 10.98], [-5.47, 4.95, 11.85], [-3.9, 6.6, 12.76], [-5.47, 6.6, 13.73], [-3.9, 4.95, 14.46], [-5.47, 6.6, 16.31], [-3.9, 4.95, 17.03], [-5.47, 4.95, 18.0], [-3.9, 6.6, 18.91], [-5.46, 4.95, 19.8], [-3.9, 4.95, 20.7], [-2.35, 9.91, 21.6], [-3.9, 4.96, 22.52], [-5.46, 4.98, 23.44], [-3.93, 3.31, 24.22], [-11.71, 11.55, 6.64], [-10.15, 13.2, 7.34], [0.78, 3.3, 8.28], [-10.15, 11.55, 9.2], [0.78, 3.3, 10.08], [-10.15, 13.21, 10.98], [-11.71, 11.56, 11.85], [-10.15, 13.21, 12.76], [0.78, 3.3, 13.73], [-10.15, 11.56, 14.46], [0.78, 3.3, 16.31], [-10.15, 11.56, 17.03], [-11.71, 11.56, 18.0], [-10.15, 13.21, 18.91], [0.78, 1.66, 19.8], [-10.15, 11.56, 20.7], [-11.72, 9.92, 21.59], [-10.15, 11.55, 22.53], [0.78, 1.67, 23.41], [-10.13, 9.89, 24.2], [0.78, 4.95, 6.64], [2.34, 6.6, 7.34], [0.78, 6.6, 8.28], [-10.15, 14.86, 9.2], [0.78, 6.6, 10.08], [2.34, 6.6, 10.98], [0.78, 4.95, 11.85], [2.34, 6.6, 12.76], [0.78, 6.6, 13.73], [2.34, 4.95, 14.46], [0.78, 6.6, 16.31], [-10.15, 14.86, 17.03], [0.78, 4.95, 18.0], [2.34, 6.6, 18.91], [0.78, 4.96, 19.8], [2.34, 4.96, 20.7], [0.78, 3.32, 21.59], [2.34, 4.96, 22.54], [0.79, 4.96, 23.41], [-10.14, 13.21, 24.22], [0.78, 8.25, 6.64], [-0.78, 3.3, 7.34], [-2.34, 3.3, 8.28], [-0.78, 1.65, 9.2], [-2.34, 3.3, 10.08], [-0.78, 3.3, 10.98], [0.78, 8.25, 11.85], [-0.78, 3.3, 12.76], [-2.34, 3.3, 13.73], [-0.78, 1.65, 14.46], [-2.34, 3.3, 16.31], [-0.78, 1.65, 17.03], [0.78, 8.25, 18.0], [-0.78, 3.3, 18.91], [0.78, 8.25, 19.8], [-0.78, 1.65, 20.7], [0.79, 6.6, 21.59], [-0.78, 1.66, 22.54], [0.78, 8.24, 23.4], [2.34, 6.62, 24.26], [-9.53, 16.31, 39.59], [-1.66, 1.82, 38.09], [-11.66, 11.81, 35.75], [-0.67, 3.91, 34.26], [-1.7, 1.73, 32.0], [-11.68, 11.74, 30.49], [-11.39, 11.42, 26.2], [0.64, 8.4, 26.11], [-0.6, 4.05, 39.59], [-2.11, 6.06, 38.09], [0.39, 6.15, 35.75], [-1.12, 8.16, 34.26], [-2.15, 5.98, 32.0], [0.36, 6.1, 30.5], [0.8, 4.91, 26.19], [-2.41, 5.73, 26.67], [-4.62, 5.93, 39.59], [-6.12, 7.95, 38.09], [-3.63, 8.04, 35.75], [-5.13, 10.05, 34.26], [-6.16, 7.87, 32.0], [-3.65, 8.01, 30.44], [-4.88, 5.85, 28.29], [-5.46, 8.1, 26.06], [-1.05, 8.29, 39.59], [-2.55, 10.31, 38.09], [-3.18, 3.79, 35.75], [-4.69, 5.8, 34.26], [-2.59, 10.22, 32.0], [-3.28, 3.8, 30.41], [-1.34, 7.92, 28.33], [-2.48, 10.08, 26.84], [-8.64, 7.82, 39.59], [-10.14, 9.83, 38.09], [-7.64, 9.92, 35.75], [-9.15, 11.93, 34.26], [-10.18, 9.75, 32.0], [-7.68, 9.84, 30.39], [-8.86, 7.46, 28.3], [-8.59, 9.73, 26.6], [-5.07, 10.18, 39.59], [-6.57, 12.19, 38.09], [-7.2, 5.68, 35.75], [-8.7, 7.69, 34.26], [-6.61, 12.11, 32.0], [-4.08, 12.22, 30.43], [-5.08, 9.91, 28.44], [-5.49, 11.75, 26.04], [-9.08, 12.07, 39.59], [-10.58, 14.08, 38.09], [-8.09, 14.17, 35.75], [-9.6, 16.18, 34.26], [-10.63, 14.0, 32.0], [-8.03, 14.12, 30.45], [-9.13, 11.88, 28.35], [-8.38, 14.11, 26.57]], "largest_force_eV_per_A": 0.072}, "notes_on_the_results": {"warnings": ["Sb has few states at its Fermi level, which its faces, strain or doping can therefore move, and it's calculated without spin–orbit coupling.", "The joined cell has rearranged, moving an atom of Sb in Sb by 3.0 Å, and another search could end elsewhere."]}, "run_times": ["structure search with the learned potential PET-MAD and D3 (276 atoms): 553 s on 16 vCPUs (AMD EPYC).", "r²SCAN+rVV10 relaxation of a slab in our DFT code, 3 runs (56 to 276 atoms): 117 to 1,117 s each on 16 vCPUs (Intel Xeon).", "r²SCAN+rVV10 single point of a slab in our DFT code (276 atoms): 622 s on 60 vCPUs (AMD EPYC).", "r²SCAN+rVV10 single point of a slab in our DFT code (220 atoms): 1,777 s on 16 vCPUs (Intel Xeon).", "r²SCAN+rVV10 single point of a slab in our DFT code (56 atoms): 142 s on 16 vCPUs (Intel Xeon)."]}